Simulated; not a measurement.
{"formula": "PaPd6Cu", "space_group": "P4/mmm", "property": "orbital make-up of the electronic states", "method": {"name": "r²SCAN, with Löwdin's projections of the states", "program": "our DFT code", "known_error": "In our tests on 61 crystals, our DFT code and VASP agreed within 0.05 eV on a centre and 1 point on a share nine times in ten, but another choice of orbitals often changes a share by 10 to 60% of itself, and typically moves a centre by 0.1 eV, or by 0.3 for an early metal's d and 0.7 for a metal's p."}, "notes": ["Our DFT code projects the states on free atoms' orbitals, made orthogonal by Löwdin's method, and our own script averages over energy, so counts and shares are approximate.", "A shell's centre is the mean energy of the middle 80% of its filled states, over all its element's atoms, and its marks are the means around their 10% and 90% points. Its count includes its share of the bonds, so a formally empty shell has one too.", "Energies are from the Fermi level, and states are counted down to −12 eV, or −17 for Pa 6d. A shell may have gaps between its marks, so its centre is a mean and needn't be a level. Weight in a distant band can pull a mark far out, and the centre too.", "In reality the 5f states of Pa are much changed by spin–orbit coupling and by correlation, which are left out, so their figures are only a rough guide.", "Densities of states are of both spins, and are converged to about 5%, except beside narrow peaks and in dips. Those at the Fermi level are averaged over about 0.1 eV, so beside a steep edge they take in its tail.", "The rest of the states lies in shells that aren't named, such as most elements' outer s, or in no orbital, as between the atoms. Most metals' empty p shells aren't projected on, so their neighbours' counts and shares take in part of that weight.", "The d shell of Pa is wide enough to take in part of the neighbours' states, so its weight in the filled states and at the Fermi level can be too high.", "The remaining notes are on the crystal's structure and ground state.", "Few compounds of Pa have been made, so a missing competing phase is likelier than usual.", "DFT can miss strong correlation in the 5f bands of protactinium, so the real states at the Fermi level may be quite different."], "structure": {"cell": {"a": 5.638, "c": 3.979}, "sites": [["Pa", "1a", 0, 0, 0], ["Pd", "2f", 0, 0.5, 0], ["Pd", "4k", 0.255, 0.255, 0.5], ["Cu", "1c", 0.5, 0.5, 0]], "relaxed_in": "r²SCAN", "starting_structure": "a calculated one from the Alexandria database"}, "values": {"filled_shells": {"Pa 6d": {"electrons_per_atom": 3.1, "centre_eV": -3.73, "lower_mark_eV": -5.4, "upper_mark_eV": -1.0}, "Pa 5f": {"electrons_per_atom": 1.6, "centre_eV": -2.64, "lower_mark_eV": -4.5, "upper_mark_eV": -0.7}, "Pd 4d": {"electrons_per_atom": 9.2, "centre_eV": -3.1, "lower_mark_eV": -4.9, "upper_mark_eV": -1.2}, "Cu 3d": {"electrons_per_atom": 9.8, "centre_eV": -1.96, "lower_mark_eV": -3.4, "upper_mark_eV": -1.1}}, "states_at_the_fermi_level_per_eV_per_atom": 0.27, "mean_states_per_eV_per_atom_in_ranges_from_the_fermi_level": {"−1.5 to 0 eV": 1.13, "−0.3 to 0 eV": 0.24, "0 to 0.3 eV": 0.32, "0 to 1.5 eV": 1.22}, "shares_at_the_fermi_level_percent": {"Pd 4d": 27, "Pa 6d": 17, "Cu 3d": 11, "Pa 5f": 11, "the rest": 33}, "states_at_the_fermi_level_per_eV_per_atom_of_its_element": {"Pa 6d": 0.37, "Pa 5f": 0.24, "Pd 4d": 0.097, "Cu 3d": 0.24}}, "ground_state": {"method": "r²SCAN", "program": "our DFT code", "energy_above_hull_meV_per_atom": 0, "magnetic_order": "none"}, "notes_on_the_results": {"notes": ["Within 1.5 eV of the Fermi level the density of states, per eV and atom and averaged over about 0.1 eV, is highest (3.56) at +1.20 eV. It stays above half of that from +0.98 to +1.43 eV. Within 1.5 eV of the Fermi level it is lowest (0.23) at −0.15 eV."]}, "run_times": {"this_property": ["Our DFT code, r²SCAN single point with density of states (8 atoms, 441 k-points, 2,448-point k-mesh for the density of states): 34 s on 16 vCPUs (Intel Xeon)."]}}